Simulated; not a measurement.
{"conductor": "Ir (fcc)", "boundary": "Σ9 (11 11 -1)/(-1-11)[1-10] asymmetric tilt boundary", "disorientation_deg": 38.9, "series": ["The resistance of grain boundaries in Ir (fcc): the misorientation of the (114) twin, on other planes through [1-10]", "The resistance of the Σ9 (11 11 -1)/(-1-11)[1-10] asymmetric tilt boundary in cubic conductors"], "method": "Landauer transmission at zero bias between two semi-infinite perfect crystals, from plane-wave PAW DFT in our DFT code, in r²SCAN, PBEsol, LAK (the meta-GGA of Lebeda, Aschebrock and Kümmel) and PBEsol+SOC (with spin–orbit coupling), all on one structure. The junction's potential comes from a slab of 221 atoms, with about 15 Å or more of each crystal, k-points that span 38 Å or more, a Gaussian smearing of 0.1 eV and no search for lower electronic states. Each crystal's potential comes from a bulk run of its own. The plane waves fade out smoothly around 570 eV in r²SCAN, 330 eV in PBEsol, 570 eV in LAK and 330 eV in PBEsol+SOC. The conductance per area, G, is averaged over the electrons' energies at 300 K, with the atoms at rest, and is summed over 319 inequivalent k-points in r²SCAN, which the program refined. With G₁ and G₂ the perfect crystals' ballistic conductances, the specific resistance is 1/G − (1/G₁ + 1/G₂)/2, a formula that takes the arriving electrons' directions to be randomised. 1 fΩ m² is 10⁻¹⁵ Ω m². In r²SCAN, PBEsol, LAK and PBEsol+SOC we left out the program's second self-consistent run, at 300 K and on refined k-points.", "structure_found_by": "The clean boundary is flat, ordered and at 0 K. 2,711 trials on interatomic potentials, ranked by the learned potential PET-MAD, proposed its forms. r²SCAN relaxed the best in a periodic bicrystal, whose boundaries are about 18 Å apart, and this is the lowest that ended soundly, or the simplest that ties with it. It was then set between two perfect crystals at r²SCAN's lattice, which were held at the offset of that bicrystal's grains, and r²SCAN relaxed the 24 Å between them again, in a slab with about 7 Å or more of each.", "tests": "On 15 ordered grain boundaries in 11 conductors, 25 Å of each crystal in the slab changed the resistance by at most 0.5%. Relaxing a region about 10 Å thicker around each of those boundaries changed its resistance by at most 2%. As a second code, SIESTA with TBtrans repeated 200 of our smaller ordered boundaries in PBEsol, on the same structures and by the same formula. Of those, 95 had a guest, and 183 were drawn at random. It gave no result on 2 more. Our DFT code's whole resistance differed from SIESTA's by a median 1.3%, and by at most 20%.", "lab_check": "This method missed its lab check. As a share of what measured polycrystals show for each boundary crossed, which is itself uncertain by up to twofold, the median resistance of clean coincidence boundaries was about 90% in Al, 20% in Cu and 20% in Ni. Against less certain measurements it was about 50% in Au and 80% in Mo. Aluminium's coherent twin resisted 9 times as much as in its one measurement, in each of two programs. Earlier studies by this method missed too, as real boundaries in bulk metals resisted more than the calculated ones.", "doubts": ["Some of these results are doubtful; see the notes after them."], "results": {"r²SCAN": {"specific_resistance_fOhm_m2": 0.594, "conductance_per_fOhm_m2": 0.9026, "perfect_crystal's_ballistic_conductance_per_fOhm_m2": {"lower grain": 2.01, "upper grain": 1.89}, "percent_of_channels_reflected": {"lower grain": 55.0, "upper grain": 52.2}, "percent_that_must_reflect_for_want_of_a_channel_at_the_same_wavevector_of_this_cell": {"lower grain": 8.0, "upper grain": 2.0}, "program's_estimate_of_the_k_sum's_error_in_the_conductance_percent": 0.8}, "PBEsol": {"specific_resistance_fOhm_m2": 0.577, "conductance_per_fOhm_m2": 0.9214, "perfect_crystal's_ballistic_conductance_per_fOhm_m2": {"lower grain": 2.03, "upper grain": 1.91}, "percent_of_channels_reflected": {"lower grain": 54.5, "upper grain": 51.8}, "percent_that_must_reflect_for_want_of_a_channel_at_the_same_wavevector_of_this_cell": {"lower grain": 7.0, "upper grain": 2.0}, "program's_estimate_of_the_k_sum's_error_in_the_conductance_percent": 0.7}, "LAK": {"specific_resistance_fOhm_m2": 0.627, "conductance_per_fOhm_m2": 0.8698, "perfect_crystal's_ballistic_conductance_per_fOhm_m2": {"lower grain": 1.98, "upper grain": 1.85}, "percent_of_channels_reflected": {"lower grain": 56.0, "upper grain": 53.1}, "percent_that_must_reflect_for_want_of_a_channel_at_the_same_wavevector_of_this_cell": {"lower grain": 8.0, "upper grain": 2.0}, "program's_estimate_of_the_k_sum's_error_in_the_conductance_percent": 0.8}, "PBEsol+SOC": {"specific_resistance_fOhm_m2": 0.621, "conductance_per_fOhm_m2": 0.864, "perfect_crystal's_ballistic_conductance_per_fOhm_m2": {"lower grain": 1.92, "upper grain": 1.81}, "percent_of_channels_reflected": {"lower grain": 55.0, "upper grain": 52.3}, "percent_that_must_reflect_for_want_of_a_channel_at_the_same_wavevector_of_this_cell": {"lower grain": 7.0, "upper grain": 2.0}, "program's_estimate_of_the_k_sum's_error_in_the_conductance_percent": 0.8}}, "range_across_methods_as_percent_of_their_mean": 8.3, "resistivity_that_one_such_boundary_across_a_line_every_10_nm_would_add_uOhm_cm": {"r²SCAN": 5.94, "PBEsol": 5.77, "LAK": 6.27, "PBEsol+SOC": 6.21}, "copper_calculated_likewise": {"boundary": "Σ9 (11 11 -1)/(-1-11)[1-10] asymmetric tilt boundary", "specific_resistance_fOhm_m2": {"r²SCAN": 0.234, "PBEsol": 0.233, "LAK": 0.24}, "this_boundary's_over_that": {"r²SCAN": 2.5, "PBEsol": 2.5, "LAK": 2.6}}, "the_boundary": {"about": "In r²SCAN, for the clean boundary in the periodic bicrystal. A bond joins atoms within 3.28 Å. An atom is disturbed if its neighbours lie, as a root mean square, over a tenth of the shortest bond from their places in either grain.", "lattice_constants_A": [3.845, 3.845, 3.845], "energy_J_m2": 1.504, "excess_volume_A3_per_A2": 0.32, "repeat's_area_A2": 57.6, "the_boundary's_plane_is": "no mirror or glide plane", "disturbed_atoms_per_nm2": 34.7, "net_bonds_missing_per_nm2": 20.8, "shortest_distances_A": {"bicrystal": {"Ir–Ir": 2.38}, "bulk": {"Ir–Ir": 2.72}}}, "its_electrons": {"method": "r²SCAN", "percent_reflected_at_0.15_eV_below_the_Fermi_level_at_it_and_0.15_eV_above": [54, 54, 54], "least_and_most_Bader_charge_e": {"between_the_crystals": {"Ir": [-0.05, 0.04]}, "in_the_lower_crystal": {"Ir": 0.0}}}, "structure": {"repeat_in_the_plane_A": [[2.7188, 0.0, 0.0], [1.3594, 21.191, 0.0]], "lower_crystal": {"fills_the_heights_below_A": 5.996, "vectors_A": [[-2.7188, 0.0, 0.0], [1.3594, -21.191, 0.0], [0.0, 3.8371, 0.2467]], "atoms_A": [["Ir", 4.078, 21.191, 9.08]]}, "atoms_between_A": [["Ir", 1.359, 17.532, 6.121], ["Ir", 2.719, 0.172, 6.369], ["Ir", 2.719, 4.005, 6.609], ["Ir", 2.719, 7.85, 6.854], ["Ir", 2.719, 11.688, 7.105], ["Ir", 2.719, 15.522, 7.356], ["Ir", 2.719, 19.356, 7.606], ["Ir", 1.359, 1.993, 7.846], ["Ir", 1.359, 5.839, 8.078], ["Ir", 1.359, 9.684, 8.343], ["Ir", 1.359, 13.524, 8.593], ["Ir", 1.359, 17.355, 8.838], ["Ir", 0.0, -0.011, 9.099], ["Ir", 2.719, 3.828, 9.321], ["Ir", 2.719, 7.678, 9.555], ["Ir", 2.719, 11.517, 9.815], ["Ir", 2.719, 15.35, 10.078], ["Ir", 2.719, 19.172, 10.341], ["Ir", 1.359, 1.821, 10.563], ["Ir", 1.359, 5.674, 10.768], ["Ir", 1.359, 9.51, 11.058], ["Ir", 1.359, 13.346, 11.32], ["Ir", 1.359, 17.17, 11.574], ["Ir", 1.359, 21.006, 11.812], ["Ir", 2.719, 3.655, 12.012], ["Ir", 2.719, 7.51, 12.263], ["Ir", 2.719, 11.338, 12.522], ["Ir", 2.719, 15.171, 12.797], ["Ir", 2.719, 19.008, 13.071], ["Ir", 1.359, 1.661, 13.285], ["Ir", 1.359, 5.504, 13.43], ["Ir", 1.359, 9.348, 13.753], ["Ir", 1.359, 13.114, 14.016], ["Ir", 1.359, 16.993, 14.276], ["Ir", 1.359, 20.849, 14.532], ["Ir", 2.719, 3.528, 14.734], ["Ir", 2.719, 7.383, 14.968], ["Ir", 2.719, 11.101, 15.298], ["Ir", 2.719, 14.917, 15.483], ["Ir", 2.719, 18.898, 15.814], ["Ir", 1.359, 1.532, 15.937], ["Ir", 1.359, 5.426, 16.031], ["Ir", 1.359, 9.08, 16.554], ["Ir", 1.359, 12.924, 16.74], ["Ir", 1.359, 16.703, 16.917], ["Ir", 2.719, 7.088, 17.876], ["Ir", 2.719, 10.941, 17.997], ["Ir", 2.719, 21.14, 18.044], ["Ir", 2.719, 2.325, 18.089], ["Ir", 1.359, 18.887, 18.125], ["Ir", 2.719, 14.796, 18.134], ["Ir", 1.359, 4.565, 18.249], ["Ir", 2.719, 8.611, 20.155], ["Ir", 1.359, 6.293, 20.213], ["Ir", 1.359, 10.952, 20.231], ["Ir", 1.359, 15.681, 20.242], ["Ir", 2.719, 13.284, 20.251], ["Ir", 2.719, 18.015, 20.274], ["Ir", 1.359, 20.38, 20.278], ["Ir", 1.359, 1.516, 20.311], ["Ir", 2.719, 3.864, 20.363], ["Ir", 1.359, 7.827, 22.419], ["Ir", 1.359, 12.501, 22.444], ["Ir", 2.719, 10.15, 22.452], ["Ir", 2.719, 14.86, 22.462], ["Ir", 2.719, 5.474, 22.463], ["Ir", 1.359, 17.214, 22.471], ["Ir", 2.719, 19.58, 22.486], ["Ir", 2.719, 0.749, 22.517], ["Ir", 1.359, 3.085, 22.537], ["Ir", 2.719, 7.049, 24.652], ["Ir", 1.359, 14.08, 24.667], ["Ir", 1.359, 9.391, 24.684], ["Ir", 2.719, 11.734, 24.679], ["Ir", 1.359, 4.686, 24.691], ["Ir", 2.719, 16.429, 24.686], ["Ir", 1.359, 18.781, 24.697], ["Ir", 2.719, 21.135, 24.705], ["Ir", 2.719, 2.311, 24.732], ["Ir", 2.719, 8.601, 26.904], ["Ir", 1.359, 10.952, 26.903], ["Ir", 2.719, 13.305, 26.902], ["Ir", 1.359, 6.253, 26.899], ["Ir", 1.359, 15.655, 26.906], ["Ir", 2.719, 3.895, 26.913], ["Ir", 2.719, 18.007, 26.915], ["Ir", 1.359, 20.363, 26.924], ["Ir", 1.359, 1.529, 26.931], ["Ir", 1.359, 17.225, 29.132], ["Ir", 2.719, 19.58, 29.135], ["Ir", 2.719, 0.747, 29.14], ["Ir", 1.359, 3.109, 29.135], ["Ir", 2.719, 5.463, 29.129], ["Ir", 1.359, 7.814, 29.127], ["Ir", 2.719, 10.167, 29.128], ["Ir", 1.359, 12.518, 29.126], ["Ir", 2.719, 14.87, 29.124]], "upper_crystal": {"fills_the_heights_above_A": 30.244, "vectors_A": [[1.3594, -2.3546, 0.0], [1.3594, 2.3546, 0.0], [0.0, 1.5697, 2.2199]], "atoms_A": [["Ir", 4.078, 15.661, 26.914]]}}, "notes_on_the_results": {"doubts": ["In the transmission's longer slab r²SCAN leaves a force of 0.11 eV/Å on a relaxed atom."]}, "run_times": ["r²SCAN relaxation between two leads, in our DFT code (152 atoms): 729 s on 32 vCPUs (Intel Xeon).", "r²SCAN transmission in our DFT code (221 atoms): 332 s on one H100.", "PBEsol transmission in our DFT code (221 atoms): 288 s on one H100.", "LAK transmission in our DFT code (221 atoms): 355 s on one H100.", "PBEsol+SOC transmission in our DFT code (221 atoms): 1,686 s on one H100."]}